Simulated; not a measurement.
{"formula": "In(OH)3", "space_group": "R-3", "property": "the gap in a hybrid made for molecules, with unscreened exchange at long range", "method": {"name": "a long-range corrected hybrid, starting from the crystal as relaxed in r²SCAN", "program": "dft", "settings": {"hybrid": "CAM-B3LYP"}, "run_in": "CAM-B3LYP", "as_run": ["The DFT code calculated the crystal as relaxed in r²SCAN, with no atom moved, in CAM-B3LYP, which has 19% exact exchange at short range and 65% at long range, with parameters fitted to molecules."], "in_general": "CAM-B3LYP (Yanai et al., 2004) and LC-ωPBE (Vydrov and Scuseria, 2006) lack a crystal's screening. Spin–orbit coupling and zero-point motion are left out. Allowing for those, in our tests CAM-B3LYP's gaps were 1 to 3 eV too wide in semiconductors and main-group oxides, and LC-ωPBE's 4 to 5, reaching 5 and 7 with partly filled d shells. CAM-B3LYP was within about 1 eV in alkali halides and alkaline-earth fluorides. The DFT code gives the levels and the moments. Our own scripts find the band edges, taking levels between the k-mesh's points from a like hybrid of shorter range.", "caveats": ["The real crystal is cubic, with each H in one of two places at random. This is an ordered model of it."]}, "notes": ["The DFT code calculated the crystal as relaxed in r²SCAN, with no atom moved, in CAM-B3LYP, which has 19% exact exchange at short range and 65% at long range, with parameters fitted to molecules."], "structure": {"cell": {"a": 11.324, "c": 6.859}, "sites": [["In", "3a", 0, 0, 0], ["In", "9e", 0.5, 0, 0], ["O", "18f", 0.0074, 0.1629, 0.1759], ["O", "18f", 0.0528, 0.2732, 0.6037], ["H", "18f", 0.0235, 0.5992, 0.6505], ["H", "18f", 0.0734, 0.8807, 0.7382]], "relaxed_in": "r²SCAN", "starting_structure": "a calculated one from the Materials Project"}, "values": {"band_gap_by_CAM-B3LYP_in_eV": 7.71}, "notes_on_the_results": {"notes": ["Band gap (CAM-B3LYP): 7.71 eV, indirect, from the zone-boundary point k = (0, 1, 0.5) to Γ. The least direct gap is 7.85 eV, at Γ. r²SCAN's own gap is 3.57 eV, and its least direct gap is 3.67 eV. Here k is in the reciprocal axes of the conventional cell."]}, "run_times": {"this_calculation": ["CAM-B3LYP single point (28 atoms, 3×3×3 k-mesh): 47 s on 16 vCPUs (AMD EPYC).", "The DFT code, double-range-separated hybrid single point with band energies (28 atoms, 3×3×3 k-mesh, bands at 3 k-points): 2.2 min on 16 vCPUs (Intel Xeon).", "Together these used 49 vCPU-minutes."]}}